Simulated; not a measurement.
{"formula": "Pd5GaAs", "space_group": "P4/mmm", "property": "surface energy and work function", "of": {"face": "(0 0 1)", "terminations": ["As, with 2 Pd at 1.52 Å beneath it as cut", "2 Pd, with PdGa at 1.92 Å beneath it as cut"]}, "method": {"name": "r²SCAN on a slab", "program": "dft", "known_error": "In our r²SCAN tests, work functions were 0.2 eV too low on average and up to 0.7 (37 faces of 16 crystals), and five elements' mean surface energies within 21% of measurement; compounds' are untested."}, "notes": ["The surface stress is rough: in our test on one face of a metal, it went from 0.8 to 1.9 N/m with the mesh and the thickness.", "The cut breaks 25.5 Pd–As (2.50 Å) and 12.8 Pd–Pd (3.05 Å) bonds per nm², for the two new faces together.", "The slab's two sides differ, so its energy and stress are their means, and any pair of numbers is in the order of the terminations.", "The slab is bare and stoichiometric. A learned potential (PET-OMat) chose its cut and starting positions, from which r²SCAN relaxed it, with its middle held. A reconstruction may have been missed, and no other thickness was tried."], "values": {"mean_surface_energy_J_per_m2": 1.47, "work_function_eV": [5.02, 4.87], "mean_tensile_surface_stress_averaged_over_directions_N_per_m": 1.1, "outer_atoms_move_out_from_slab_middle_A": [{"As": -0.09}, {"Pd": -0.11}]}, "structure": {"cell": {"a": 3.957, "c": 6.889}, "sites": [["Pd", "1a", 0, 0, 0], ["Pd", "4i", 0, 0.5, 0.2786], ["Ga", "1c", 0.5, 0.5, 0], ["As", "1b", 0, 0, 0.5]], "relaxed_in": "r²SCAN", "starting_structure": "a calculated one from the Materials Project", "slab": {"atoms": 14, "thickness_A": 13.8, "surface_cell": {"a": 3.96, "b": 3.96, "gamma": 90.0}}}, "ground_state": {"method": "r²SCAN", "program": "dft", "energy_above_hull_meV_per_atom": 0, "magnetic_order": "none"}, "notes_on_the_results": {"notes": ["Another cut of this face gives 1.53 J/m²."]}, "run_times": {"this_property": ["The learned potential PET-OMat, first guess at the structure, which DFT may not use (7 atoms): 8 s on 4 vCPUs (Intel Xeon).", "The learned potential PET-OMat, screening and relaxations of candidate slabs, 3 runs (at most 112 atoms): from 45 s (1 face) to 3.3 min (13 faces) on 16 vCPUs, summing to 5.1 min.", "r²SCAN relaxation in a fixed cell, 5 runs (cell with vacuum, 4 steps): from 17 s (14 atoms, 100 k-points) to 1.7 min (56 atoms, 30 k-points) on 16 vCPUs (AMD EPYC), summing to 4.0 min.", "r²SCAN single point, 6 runs: from 17 s (14 atoms, 10×10×10 k-mesh) to 1.8 min (56 atoms, 56 k-points, cell with vacuum) on 16 vCPUs (AMD EPYC), summing to 5.3 min.", "r²SCAN single point, 4 runs: from 44 s (7 atoms, 1,960 k-points) to 70 s (14 atoms, 196 k-points, cell with vacuum) on 4 vCPUs (AMD EPYC), summing to 3.8 min.", "Together these used 4.1 vCPU-hours.", "These runs were for 5 cuts of its faces together."]}}